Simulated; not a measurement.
{"formula": "Zn2VO4", "space_group": "P4_122", "property": "band gap and magnetic moments under pressure", "method": {"name": "r²SCAN+U (U = 1 eV on V), from cells of slightly less and more volume with the shape and atoms relaxed, at 0 K", "program": "dft", "known_error": "In our tests of r²SCAN on nine mostly stiff crystals without moments, the gap's dE/d ln V was on average 1.0 eV from the measured one and its dE/dP 7 meV per GPa, though a soft crystal's error per GPa can be many times that, and those tests say nothing of a magnet's slopes."}, "notes": ["The remaining notes are on the crystal's structure and ground state.", "r²SCAN+U can choose the wrong magnetic order, or give one to a crystal that really has none.", "A U can give moments to a compound with one d electron that really has none, as it does the metal SrVO₃, and VO₂, whose ions really pair."], "caution": "Some of these results are doubtful; see the notes after them.", "values": {"gap_slope_with_pressure_meV_per_GPa": null, "gap_slope_with_log_volume_eV": null, "least_direct_gap_slope_with_log_volume_eV": null, "log_moment_slope_with_log_volume": null, "hydrostatic_bulk_modulus_GPa": null}, "structure": {"cell": {"a": 5.943, "c": 8.365}, "sites": [["Zn", "4a", 0, 0.2468, 0], ["Zn", "4c", 0.2524, 0.2524, 0.375], ["V", "4b", 0.5, 0.2437, 0], ["O", "8d", 0.0264, 0.269, 0.7501], ["O", "8d", 0.2695, 0.486, 0.9828]], "relaxed_in": "r²SCAN+U (U = 1 eV on V)", "starting_structure": "a calculated one from the Alexandria database"}, "ground_state": {"method": "r²SCAN+U", "program": "dft", "energy_above_hull_meV_per_atom": 19, "band_gap_eV": 1.19, "magnetic_order": "antiferromagnetic"}, "notes_on_the_results": {"notes": ["Under pressure the cell has a strain that costs next to nothing, so no slope is given.", "A small strain leads to a lower energy, so the structure may be unstable, and these results are for it with its symmetry kept."]}, "run_times": {"this_property": ["r²SCAN+U relaxation in a fixed cell, 4 runs (28 atoms, 150 k-points, spin-polarised): from 8.4 min (10 steps) to 10 min (14 steps) on 16 vCPUs (AMD EPYC), summing to 37 min."]}}